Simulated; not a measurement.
{"formula": "CaFe2P2", "space_group": "I4/mmm", "property": "surface energy and work function", "of": {"face": "(0 0 1)", "termination": "half a plane of Ca, with P at 1.56 Å beneath it as cut"}, "method": {"name": "r²SCAN on a slab", "program": "dft", "known_error": "In our r²SCAN tests on four faces of Fe and Ni, work functions were 0.25 to 1.0 eV too low, and Fe's mean surface energy matched measurement; other magnets' are untested."}, "notes": ["The slab was started in the crystal's magnetic order, and no other was tried at the face.", "The surface stress is rough: in our test on one face of a metal, it went from 0.8 to 1.9 N/m with the mesh and the thickness.", "The moments are sizes, for each element's outermost atoms, however deep those lie. Each is within a sphere whose radius is about 0.4 of its atom's shortest bond, so a change in that bond at the face changes the value by that alone.", "The cut leaves half of one plane on each side, and a face that ends in a whole plane can have very different values.", "The cut breaks 27.9 Ca–P (3.07 to 3.13 Å) bonds per nm², for the two new faces together.", "The slab is bare and stoichiometric. A learned potential (PET-OMat) chose its cut and starting positions, from which r²SCAN relaxed it. A reconstruction may have been missed, and no other thickness was tried.", "The remaining notes are on the crystal's structure and ground state.", "In square sheets of Fe in tetrahedra, r²SCAN gives moments that are too large, and often a gap. Real crystals with such sheets are mostly metals, with smaller moments or, as in FeSe and LiFeAs, no magnetic order.", "r²SCAN can give a metal moments that are too large, or that the real one lacks, and can choose the wrong order."], "caution": "The crystal's structure or ground state is in some doubt; see the notes after the results.", "values": {"surface_energy_J_per_m2": 0.81, "work_function_eV": 1.65, "tensile_surface_stress_averaged_over_directions_N_per_m": 0.3, "outer_atoms_move_out_from_slab_middle_A": {"Ca": -0.41}, "moment_within_spheres_of_topmost_atoms_μB": {"Fe": 2.35}, "their_moment_within_spheres_in_the_crystal_μB": {"Fe": 2.21}}, "structure": {"cell": {"a": 3.79, "c": 11.166}, "sites": [["Ca", "2a", 0, 0, 0], ["Fe", "4d", 0, 0.5, 0.25], ["P", "4e", 0, 0, 0.3601]], "relaxed_in": "r²SCAN", "starting_structure": "a measured one from the Crystallography Open Database", "slab": {"atoms": 30, "thickness_A": 16.7, "surface_cell": {"a": 5.43, "b": 5.29, "gamma": 90.0}}}, "ground_state": {"method": "r²SCAN", "program": "dft", "energy_above_hull_meV_per_atom": 0, "magnetic_order": "antiferromagnetic"}, "notes_on_the_results": {"notes": ["Another cut of this face gives 1.18 J/m², as the mean of its two sides.", "The remaining notes are on the crystal's structure and ground state.", "Its volume ends 8% larger and its cell's c ends 12% longer than in the measured structure from which it began, which is beyond the usual error.", "In its magnetic order, a distortion strains the crystal by up to 1.3%, which is averaged out in the structure that is given."]}, "run_times": {"this_property": ["The learned potential PET-OMat, first guess at the structure, which DFT may not use (10 atoms): 10 s on 4 vCPUs (Intel Xeon).", "The learned potential PET-OMat, screening and relaxations of candidate slabs, 3 runs (at most 96 atoms): from 82 s (1 face) to 4.2 min (12 faces) on 16 vCPUs (AMD EPYC), summing to 7.0 min.", "r²SCAN relaxation in a fixed cell, 4 runs (spin-polarised, cell with vacuum): from 71 s (30 atoms, 30 k-points, 7 steps) to 4.0 min (30 atoms, 49 k-points, 5 steps) on 16 vCPUs (AMD EPYC), summing to 9.3 min.", "r²SCAN single point, 7 runs (spin-polarised): from 26 s (10 atoms, 1,320 k-points) to 3.2 min (50 atoms, 56 k-points, cell with vacuum) on 16 vCPUs (AMD EPYC), summing to 11 min.", "Together these used 7.4 vCPU-hours.", "These runs were for 4 cuts of its faces together."]}}